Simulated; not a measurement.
{"formula": "AgTa2O6", "space_group": "C2/m", "property": "effective masses", "method": {"name": "r²SCAN without spin–orbit coupling or phonons, as the bare bands' conductivity masses, averaged over each edge's carriers at 300 K", "program": "The DFT code and BoltzTraP2 26.3.1", "known_error": "We have no test on magnets, whose masses depend strongly on the functional."}, "notes": ["A carrier's mass is the harmonic mean over directions.", "The distance to the next band is the least at one k-point, among the states within 0.1 eV of the edge.", "The moments are held in their order, which a real crystal may have lost at 300 K. Another order, even of nearly the same energy, can halve or double a heavy mass.", "The remaining notes are on the crystal's structure and ground state.", "r²SCAN can choose the wrong magnetic order, or give one to a crystal that really has none."], "caution": "Some of these results are doubtful; see the notes after them.", "structure": {"cell": {"a": 9.96, "b": 3.825, "c": 6.726, "beta": 114.22}, "sites": [["Ag", "2a", 0, 0, 0], ["Ta", "4i", 0.1821, 0, 0.638], ["O", "4i", 0.0122, 0, 0.695], ["O", "4i", 0.3013, 0, 0.4319], ["O", "4i", 0.3347, 0, 0.9009]], "relaxed_in": "r²SCAN", "starting_structure": "a calculated one from the Open Quantum Materials Database"}, "values": {"electron_mass_mₑ": 2.3, "electron_masses_by_direction_mₑ": {"at 15° from the normal to the ab plane": 1.0, "along b": 5.3, "at 15° from a": 8.1}, "electron_density_of_states_mass_mₑ": 3.5, "effective_density_of_conduction_states_at_300_K_per_cm3": 1.6e+20, "distance_to_the_next_conduction_band_of_its_spin_eV": 3.33, "hole_mass_mₑ": 1.2, "hole_masses_by_direction_mₑ": {"at 6° from c": 0.49, "at 6° from the normal to the bc plane": 2.5, "along b": 24}, "hole_density_of_states_mass_mₑ": 4.2, "effective_density_of_valence_states_at_300_K_per_cm3": 2.2e+20, "distance_to_the_next_valence_band_of_its_spin_eV": 0.2}, "ground_state": {"method": "r²SCAN", "program": "dft", "energy_above_hull_meV_per_atom": 77, "magnetic_order": "antiferromagnetic"}, "notes_on_the_results": {"notes": ["The gap of these bands, 0.49 eV, is well under HSE06's, 1.81, so their edges may be other states than the real ones, or have other shapes.", "The magnetic cell is twice as large as the crystal's primitive cell. That folds the bands, so the next band can be the same one, brought from another wavevector.", "The remaining notes are on the crystal's structure and ground state.", "Without a U, the gap in r²SCAN of a compound with moments on an open d shell can be several times too narrow."]}, "run_times": {"this_property": ["r²SCAN single point with band energies, 6 runs (18 atoms, 480 k-points, spin-polarised): from 26 s (bands at 1 k-point) to 37 s (bands at 320 k-points) on 16 vCPUs, summing to 3.3 min.", "BoltzTraP2, band interpolation and Boltzmann transport (18 atoms, 6 bands, 579 irreducible k-points): 7 s on 4 vCPUs (AMD EPYC).", "Together these used 53 vCPU-minutes."]}}